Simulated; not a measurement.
{"formula": "Rb2NaMgCl5", "space_group": "Cmc2_1", "property": "relaxed structure and formation energy", "method": {"name": "r²SCAN+rVV10", "program": "dft"}, "notes": ["The hull is built from a list of measured and predicted phases of these elements, in the same method. Most of those were relaxed by a learned potential and then loosely by DFT, which in a few left the potential's cell as it was.", "A label such as Rb1 counts that element's sites, in the structure's order.", "The formation energy is relative to bcc Rb, bcc Na, hcp Mg and Cl₂ molecules.", "Our list of phases has no other structure of this formula, so none was compared.", "The gap of a halide in r²SCAN+rVV10 is typically 25 to 35% too narrow, by our tests."], "caution": "Some of these results are doubtful; see the notes after them.", "values": {"formation_energy_eV_per_atom": -2.2, "energy_above_hull_meV_per_atom": 73, "cohesive_energy_eV_per_atom": 3.44, "band_gap_eV": 5.12, "gap_is_direct": true, "least_direct_gap_eV": 5.12, "density_g_per_cm3": 2.66, "volume_Å3_per_atom": 27.45, "magnetic_order": "none", "dimensions_of_bonding": 3, "is_polar": true, "nearest_neighbours_Å": {"Mg–Cl": 2.48, "Na–Cl": 2.55, "Rb–Cl": 3.11}, "neighbours": {"Rb1": "6 Cl at 3.11 to 3.34 Å", "Rb2": "8 Cl at 3.15 to 3.56 Å", "Na": "5 Cl at 2.55 to 3.16 Å [distorted NaCl₅ trigonal bipyramid]", "Mg": "6 Cl at 2.48 to 2.62 Å [MgCl₆ octahedron, angles 81 to 100°]", "Cl1": "1 Mg at 2.49 Å, 2 Na at 2.62 Å and 2 Rb at 3.33 and 3.56 Å", "Cl2": "2 Mg at 2.62 Å (99° apart) and 3 Rb (1 at 3.14 and 2 at 3.32 Å)", "Cl3": "2 Mg at 2.61 Å, 1 Na at 2.85 Å and 1 Rb at 3.25 Å", "Cl4": "1 Mg at 2.48 Å, 1 Na at 3.16 Å and 4 Rb (2 at 3.34 and 2 at 3.41 Å)", "Cl5": "1 Na at 2.55 Å and 4 Rb (2 at 3.11 and 2 at 3.15 Å)"}, "shortest_distances_of_other_pairs_Å": {"Na–Mg": 3.86, "Rb–Rb": 3.98, "Na–Na": 3.98, "Mg–Mg": 3.98}, "lowest_mixture_of_other_formulas": [{"formula": "Rb2MgCl4", "space_group": "I4/mmm", "share_of_atoms": 0.778, "formation_energy_eV_per_atom": -2.31, "structure_is_from": "the Materials Project"}, {"formula": "NaCl", "space_group": "Fm-3m", "share_of_atoms": 0.222, "formation_energy_eV_per_atom": -2.147, "structure_is_from": "the Materials Project"}], "energy_above_that_mixture_meV_per_atom": 73}, "structure": {"cell": {"a": 3.983, "b": 17.467, "c": 14.201}, "sites": [["Rb", "4a", 0, 0.0943, 0], ["Rb", "4a", 0, 0.1464, 0.3727], ["Na", "4a", 0, 0.4679, 0.2142], ["Mg", "4a", 0, 0.2135, 0.649], ["Cl", "4a", 0, 0.075, 0.6071], ["Cl", "4a", 0, 0.2722, 0.0303], ["Cl", "4a", 0, 0.3099, 0.2639], ["Cl", "4a", 0, 0.3538, 0.6777], ["Cl", "4a", 0, 0.4925, 0.8872]], "relaxed_in": "r²SCAN+rVV10", "before_relaxation": {"source": "a calculated one from the Alexandria database", "space_group": "Cmc2_1", "cell": {"a": 4.042, "b": 18.114, "c": 14.816}, "sites": [["Rb", "4a", 0, 0.0853, 0], ["Rb", "4a", 0, 0.1443, 0.3601], ["Na", "4a", 0, 0.4453, 0.208], ["Mg", "4a", 0, 0.2222, 0.6289], ["Cl", "4a", 0, 0.0848, 0.5966], ["Cl", "4a", 0, 0.2641, 0.0126], ["Cl", "4a", 0, 0.2972, 0.2401], ["Cl", "4a", 0, 0.3568, 0.6626], ["Cl", "4a", 0, 0.4975, 0.8696]]}}, "notes_on_the_results": {"notes": ["DFT reaches this structure both by itself and after a learned potential has taken the relaxation's first steps. No distortion of lower symmetry was looked for, except any that an order of spins or orbitals brings, so the crystal may be unstable against one.", "The crystal's relaxation moved far from the starting structure.", "Through its 5 Cl, Na shares edges with 2 Mg, and corners with 2 Na (Na–Cl–Na 99°) and 1 Mg. Through its 6 Cl, Mg shares edges with 2 Na and 2 Mg, and a corner with 1 Na. That count leaves out Rb.", "No moments survive from a start with parallel spins.", "The band gap is direct, at Γ."], "on_the_method": {"known_error": "On compounds with a large volume per atom in our tests, it missed measured formation enthalpies by 0.06 eV per atom and volumes by 1.7% on average. Its competing phases and elements may have used any of our builds. Put on one zero, their energies agreed within 0.13 meV per atom in nine of ten, but about one magnetic run in fifty ended in another state."}}, "run_times": {"relaxation_and_ground_state": ["The learned potential PET-MAD, first guess at the structure, which DFT may not use (18 atoms): 11 s on 4 vCPUs (AMD EPYC).", "r²SCAN+rVV10 single point, 2 runs (18 atoms, 20 k-points, spin-polarised): 63 to 71 s each on 4 vCPUs (Intel Xeon).", "r²SCAN+rVV10 single point (18 atoms, 96 k-points): 13 s on 16 vCPUs (Intel Xeon).", "r²SCAN+rVV10 relaxation, 2 runs (18 atoms): 8 s (12 k-points, 5 steps) and 14 s (20 k-points, 6 steps) on 16 vCPUs (Intel Xeon).", "r²SCAN+rVV10 single point with band energies (18 atoms, 20 k-points, bands at 52 k-points): 22 s on 16 vCPUs (Intel Xeon).", "r²SCAN+rVV10 single point with band energies (18 atoms, 20 k-points, bands at 5 k-points): 21 s on 4 vCPUs (Intel Xeon).", "Together these used 26 vCPU-minutes."]}}